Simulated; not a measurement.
{"formula": "RbPaCl6", "space_group": "R-3m", "property": "spin–orbit splittings at the band edges", "method": {"name": "r²SCAN with spin–orbit coupling", "program": "dft", "known_error": "In our tests on 11 semiconductors with no atom heavier than tellurium, r²SCAN's split-off energies were typically 5% under the measured ones (in Carrier and Wei, arXiv:cond-mat/0403409), while its gaps are usually too narrow, and its spin splittings have had only one test against measurement (Sakano et al., arXiv:1205.3005)."}, "notes": ["The bands, and so the gap, were made self-consistent with spin–orbit coupling, with no atom moved.", "The crystal has an inversion, which with time reversal keeps every level twofold, so no band's spins are split.", "The remaining notes are on the crystal's structure and ground state.", "Few compounds of Pa have been made, so a missing competing phase is likelier than usual.", "Where empty 5f levels set the gap, that in r²SCAN+rVV10 can be far narrower than a hybrid functional's, and we haven't tested it against measurement.", "With spin–orbit coupling a gap in r²SCAN+rVV10 is usually too narrow, so it needn't be nearer the real one than the gap without."], "caution": "The crystal's structure or ground state is in some doubt; see the notes after the results.", "values": {"r²SCAN_gap_without_the_coupling_eV": 2.61, "r²SCAN_gap_with_the_coupling_eV": 2.48, "valence_top_at": "Γ", "conduction_bottom_at": "Γ", "valence_spin_splitting_meV": 0, "valence_spin_splitting_coefficient_α_eV_Å": 0, "conduction_spin_splitting_meV": 0, "conduction_spin_splitting_coefficient_α_eV_Å": 0}, "structure": {"cell": {"a": 9.724, "c": 9.093}, "sites": [["Rb", "3a", 0, 0, 0], ["Pa", "3b", 0, 0, 0.5], ["Cl", "18h", 0.1221, 0.8779, 0.6655]], "relaxed_in": "r²SCAN+rVV10", "starting_structure": "a calculated one from the Alexandria database"}, "ground_state": {"method": "r²SCAN+rVV10", "program": "dft", "energy_above_hull_meV_per_atom": 14, "magnetic_order": "none"}, "notes_on_the_results": {"notes": ["Without the coupling, neither edge is a threefold level that lies clear of the other bands, so no split-off energy is given.", "The remaining notes are on the crystal's structure and ground state.", "The crystal's relaxation began in space group C2/m with 8 atoms in the primitive cell, and ended within 0.03 Å of the higher symmetry of space group R-3m.", "The crystal's strongest bonds, judged by their lengths, formed layers before its relaxation, and now form a three-dimensional network.", "The crystal lies 14 meV per atom above another structure of this formula, one from our own calculations in space group R-3."]}, "run_times": {"this_property": ["r²SCAN single point, 2 runs (8 atoms): 7 s (40 k-points) and 15 s (160 k-points) on 4 vCPUs.", "r²SCAN single point with band energies, 2 runs (8 atoms, 40 k-points): 11 s (bands at 10 k-points) and 30 s (bands at 107 k-points) on 4 vCPUs.", "r²SCAN+SOC single point with band energies (8 atoms, 40 k-points, with a search for the band edges over many further k-points): 10 s on 16 vCPUs (AMD EPYC).", "Together these used 6.9 vCPU-minutes."]}}